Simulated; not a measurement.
{"formula": "Ba2LaHfO6", "space_group": "C2/m", "property": "band gap", "method": {"name": "HSE06, without phonons or spin–orbit coupling", "program": "The DFT code, with its own PAW data", "known_error": "We have no test on such magnets, and in our tests on 44 magnetic insulators of 3d metals HSE06 missed the measured gap by 0.7 eV on average."}, "notes": ["The remaining notes are on the crystal's structure and ground state.", "r²SCAN can give a metal moments that are too large, or that the real one lacks, and can choose the wrong order."], "caution": "The crystal's structure or ground state is in some doubt; see the notes after the results.", "structure": {"cell": {"a": 10.648, "b": 6.147, "c": 6.223, "beta": 124.98}, "sites": [["Ba", "4i", 0.2476, 0, 0.7383], ["La", "2a", 0, 0, 0], ["Hf", "2d", 0, 0.5, 0.5], ["O", "4i", 0.2681, 0, 0.1888], ["O", "8j", 0.0453, 0.2629, 0.3139]], "relaxed_in": "r²SCAN", "starting_structure": "a calculated one from the Alexandria database"}, "values": {"band_gap_eV": 0.16, "gap_type": null, "least_direct_gap_eV": null, "sizes_of_the_largest_moments_within_atomic_spheres_μB": {"O": 0.45}}, "ground_state": {"method": "r²SCAN", "program": "dft", "energy_above_hull_meV_per_atom": 127, "band_gap_eV": 0.0, "band_gap_with_spin_orbit_eV": 0.0, "magnetic_order": "ferromagnetic", "kind_of_order_is_decided_in_this_method": false}, "notes_on_the_results": {"notes": ["By itself the majority spin has a gap of 5.98 eV, and the minority spin one of 0.16.", "The band edges were sought over the whole zone, but the least direct gap wasn't.", "HSE06's state is the lowest that the DFT code found in a search among other orbitals, spin states and valences, in the ground state's cell and magnetic order.", "It lies 2.6 meV per atom below the state that HSE06 reaches without a search, which has no gap.", "Atoms of O whose moments are alike in size in r²SCAN, at about 0.18 μB, have from 0.14 to 0.45 μB in it.", "Its electrons have less symmetry than the structure, which wasn't relaxed in that state.", "A distortion would probably widen the gap.", "The search can miss a lower state, and doesn't try orders of the charges or orbitals that need a larger cell.", "The gap is from a k-mesh of 108 points, and is 5% narrower on one of 256.", "The remaining notes are on the crystal's structure and ground state.", "The magnetic order is undecided, since the lowest states are too close to rank with confidence.", "The crystal's carriers and moments are those of holes in its anions' p bands. A functional without exact exchange spreads such holes too far, and so can a hybrid on the same symmetric structure. A real crystal would probably trap them, on single anions or in bonds between two, and not be a magnetic metal."]}, "run_times": {"this_property": ["HSE06 single point (10 atoms, 108 k-points, spin-polarised): 42 s on 16 vCPUs (Intel Xeon).", "HSE06 search for a lower state of the electrons (10 atoms, 108 k-points, spin-polarised): 18 min on 16 vCPUs (Intel Xeon).", "HSE06 single point with a search for the band edges (10 atoms, 108 k-points, spin-polarised): 60 s on 16 vCPUs (Intel Xeon).", "HSE06 single point with a search for the band edges, on a denser k-mesh (10 atoms, 256 k-points, spin-polarised): 2.7 min on 16 vCPUs (Intel Xeon).", "Together these used 5.9 vCPU-hours."]}}